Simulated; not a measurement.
{"formula": "Mg6GaGe2", "space_group": "Immm", "property": "surface energy and work function", "of": {"face": "(0 1 1)", "termination": "Mg, with Ge at 0.48 Å, Mg at 0.94 Å, Mg at 1.93 Å and Ga at 2.41 Å beneath it as cut"}, "method": {"name": "r²SCAN on a slab", "program": "dft", "known_error": "In our r²SCAN tests, work functions were 0.2 eV too low on average and up to 0.7 (37 faces of 16 crystals), and five elements' mean surface energies within 21% of measurement; compounds' are untested."}, "notes": ["The surface stress is rough: in our test on one face of a metal, it went from 0.8 to 1.9 N/m with the mesh and the thickness.", "The cut breaks 17.8 Mg–Ge (2.76 to 2.78 Å) and 14.8 Mg–Mg (3.17 to 3.23 Å) bonds per nm², for the two new faces together.", "The slab is bare and stoichiometric. A learned potential (PET-OMat) chose its cut and starting positions, from which r²SCAN relaxed it. A reconstruction may have been missed, and no other thickness was tried."], "structure": {"cell": {"a": 4.481, "b": 6.429, "c": 13.632}, "sites": [["Mg", "4g", 0, 0.2531, 0], ["Mg", "8l", 0, 0.2515, 0.3341], ["Ga", "2b", 0, 0.5, 0.5], ["Ge", "4j", 0.5, 0, 0.3327]], "relaxed_in": "r²SCAN", "starting_structure": "a calculated one, made by putting other elements into a structure from the Materials Project or the Crystallography Open Database and relaxing it with the learned potential PET-OMat", "slab": {"atoms": 27, "thickness_A": 17.4, "surface_cell": {"a": 4.48, "b": 7.86, "gamma": 73.4}}}, "values": {"surface_energy_J_per_m2": 1.12, "work_function_eV": 4.1, "tensile_surface_stress_averaged_over_directions_N_per_m": -0.3, "outer_atoms_move_out_from_slab_middle_A": {"Mg": -0.24}}, "ground_state": {"method": "r²SCAN", "program": "dft", "energy_above_hull_meV_per_atom": 31, "magnetic_order": "none"}, "run_times": {"this_property": ["The learned potential PET-OMat, first guess at the structure, which DFT may not use (9 atoms): 11 s on 4 vCPUs (Intel Xeon).", "The learned potential PET-OMat, screening and relaxations of candidate slabs, 4 runs (at most 112 atoms): from 56 s (1 face) to 7.2 min (14 faces) on 16 vCPUs (AMD EPYC), summing to 10 min.", "r²SCAN relaxation in a fixed cell, 2 runs (cell with vacuum, 4 steps): 37 s (18 atoms, 54 k-points) and 2.9 min (27 atoms, 27 k-points) on 4 vCPUs (Intel Xeon).", "r²SCAN relaxation in a fixed cell, 2 runs (cell with vacuum): 58 s (27 atoms, 45 k-points, 6 steps) and 67 s (36 atoms, 27 k-points, 5 steps) on 16 vCPUs (Intel Xeon).", "r²SCAN single point, 4 runs: from 88 s (18 atoms, 117 k-points, cell with vacuum) to 2.7 min (27 atoms, 65 k-points, cell with vacuum) on 4 vCPUs (Intel Xeon 6975P-C), summing to 7.8 min.", "r²SCAN single point, 4 runs: from 44 s (9 atoms, 1,092 k-points) to 2.1 min (18 atoms, 650 k-points) on 16 vCPUs (Intel Xeon), summing to 5.3 min.", "Together these used 5.5 vCPU-hours.", "These runs were for 4 cuts of its faces together."]}}